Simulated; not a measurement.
{"title": "Ga in place of Ge, by its depth in H-covered Ge(111)", "sort": "surface segregation", "process": "epitaxy on Ge from the vapour, or its doping, pretreatment or contamination", "equation": "Ga (deep) + Ge (shallow) → Ga (shallow) + Ge (deep)", "surface": "H-covered Ge(111): unreconstructed. Each dangling bond bears H.", "series": [{"series": "surface segregation, as the dopant changes (crystal: Ge; face: (111); cover: H)", "what_changes": "the dopant", "here": "Ga"}, {"series": "surface segregation, as the crystal changes (dopant: Ga; face: (111); cover: H)", "what_changes": "the crystal", "here": "Ge"}, {"series": "surface segregation, as the face changes (dopant: Ga; crystal: Ge; cover: H)", "what_changes": "the face", "here": "(111)"}], "method": {"slab": "The slab has 12 atomic layers, and was built at the bulk's r²SCAN+rVV10 lattice constants. Its lowest two layers are held, as is the underside's ending of H. The top's reconstruction and cover were chosen, and weren't tested against others. The dopant was relaxed from the lattice's sites. No other form, such as an interstitial, was searched for. For this record DFT relaxed all but the 27 held atoms of the slab's 126 (GaGe₁₀₇H₁₈), in a periodic cell of 12.00 by 12.00 Å at 120° (1.25 nm²) that is 32.5 Å high.", "dft": "Plane-wave PAW DFT in our DFT code, with a cutoff of 510 eV (around which the plane waves fade out), a 2×2 mesh of k-points shifted from Γ by 0.5 and 0.5 of a step, Gaussian smearing of 0.02 eV and a dipole correction. Each gas is one molecule in a box, at the same cutoff. Structures were converged on r²SCAN+rVV10's own forces, to 0.03 eV/Å unless a doubt says otherwise, by our optimiser, in which a learned potential only chooses the next point. Each energy is then a single point with a search for lower electronic states, magnetic ones included. The values in HSE06-D3(BJ), rev-vdW-DF2 and RPBE are such single points on r²SCAN+rVV10's structures, and not those methods' own minima or saddles. RPBE has no dispersion term, so can put a state that dispersion binds, as it does a large adsorbed molecule, far too high.", "search": "Each slab was relaxed by DFT from the built lattice, with no search for rebuilt forms, so a lower form may exist."}, "known_errors": ["This sort of step missed our check against measurements. Against 6 measured segregation enthalpies on Si(001) and Ge(001), r²SCAN+rVV10 was off by 0.29 eV on average (53% of their mean size), and too low in 4. On the same structures the error was 0.30 eV (53%) in HSE06-D3(BJ), 0.26 eV (47%) in rev-vdW-DF2, 0.28 eV (51%) in RPBE. Of 9 differences over 0.3 eV between those cases, r²SCAN+rVV10 had the right sign in 8, and was off by 0.39 eV (72%) on average. The references are all one laboratory's, from growth that may not have reached equilibrium, and no compound was checked.", "On our structures, mostly of non-metals, VASP's single points repeated 133 of r²SCAN+rVV10's barriers to 0.008 eV on average (1% of their mean size), and 159 reaction energies to 0.012 eV (1%). A finer k-mesh moved such values by under 0.01 eV on average (under 1%), and by 0.17 eV at most.", "Segregation energies can depend more on the k-mesh than that average, where the dopant gives a carrier. A dopant can also give its carrier to the surface's own states, and its energy then needn't have levelled off by the deep reference's layer.", "Energies are electronic ones, extrapolated to no smearing, with no zero-point, thermal or entropy terms and no spin–orbit coupling. They hold for this slab and coverage, and the slab's size wasn't varied for this case."], "values": [{"quantity": "segregation energy to the top atomic layer", "definition": "The neutral slab's energy with the Ga atom there, less that with it in the eighth atomic layer, so it's negative where the shallower site is favoured. There is one Ga atom to 125 Å² of the face, so neither state is the dilute bulk's. In a covered site the Ga atom starts bonded to that site's H.", "eV": {"r²SCAN+rVV10": 0.22, "HSE06-D3(BJ)": 0.23, "rev-vdW-DF2": 0.19, "RPBE": 0.19}, "agreement": "The slab's 3 methods with dispersion agree on the sign, and span 0.04 eV, or 18% of r²SCAN+rVV10's value. RPBE, without dispersion, has the same sign as r²SCAN+rVV10."}, {"quantity": "segregation energy to the second atomic layer", "definition": "As for the value before, at this site.", "eV": {"r²SCAN+rVV10": 0.11, "HSE06-D3(BJ)": 0.13, "rev-vdW-DF2": 0.09, "RPBE": 0.09}, "agreement": "The slab's 3 methods with dispersion agree on the sign, and span 0.04 eV, or 36% of r²SCAN+rVV10's value. RPBE, without dispersion, has the same sign as r²SCAN+rVV10."}, {"quantity": "segregation energy to the third atomic layer", "definition": "As for the value before, at this site.", "eV": {"r²SCAN+rVV10": 0.03, "HSE06-D3(BJ)": 0.03, "rev-vdW-DF2": 0.03, "RPBE": 0.02}, "agreement": "The slab's 3 methods with dispersion agree on the sign, and span 0.00 eV."}, {"quantity": "segregation energy to the fourth atomic layer", "definition": "As for the value before, at this site.", "eV": {"r²SCAN+rVV10": 0.03, "HSE06-D3(BJ)": 0.03, "rev-vdW-DF2": 0.02, "RPBE": 0.02}, "agreement": "The slab's 3 methods with dispersion agree on the sign, and span 0.01 eV."}, {"quantity": "segregation energy to the top atomic layer, with that site's H gone to the gas as ½ H₂", "definition": "The energy of the slab with a bare Ga atom in its top layer and of half a H₂ molecule, less that of the wholly covered slab with the Ga atom in the eighth atomic layer.", "eV": {"r²SCAN+rVV10": 0.28, "HSE06-D3(BJ)": 0.07, "rev-vdW-DF2": 0.36, "RPBE": 0.31}, "agreement": "The slab's 3 methods with dispersion agree on the sign, and span 0.29 eV, or 104% of r²SCAN+rVV10's value. RPBE, without dispersion, has the same sign as r²SCAN+rVV10."}], "notes": ["In HSE06-D3(BJ) the total moment of 5 of the states doesn't fit the number of electrons, since levels are partly filled over the k-points. A state with a gap may lie lower in that method."], "states": {"about": "All of these are r²SCAN+rVV10's, unless a key names another method. An atom's number is its place in the cell, and a bonded neighbour is any atom within about 1.3 times the sum of the covalent radii, which at a saddle can be a mere contact. Bader's charges are left out where their basins were doubtful, and on a slab with covalent bonds between like atoms, where their signs can mislead. Löwdin's are on another scale, and are too positive by the electrons that their orbitals miss, as their mean shows. A slab's gap and edges are those of the whole thin slab at its k-points, surface states and underside included, so they aren't the material's own. Those points omit Γ, so they can overstate even the slab's gap, and serve only to compare states. Where a molecule has no bound empty level, its LUMO is a state of its box. The dipole is the whole cell's, and is positive where its positive end is on top.", "each": [{"state": "Ga in the top atomic layer", "formula": "GaGe₁₀₇H₁₈", "forms_relaxed_by_dft": 1, "bonded_neighbours_Å": {"Ga5": "H125 1.56, Ge17 2.42, Ge18 2.46, Ge14 2.46"}, "loewdin_charges_e": {"Ga5": -0.01, "mean of all atoms": 0.03}, "gap_eV": {"r²SCAN+rVV10": 0.0, "HSE06-D3(BJ)": 0.0}, "dipole_e_Å": -0.28, "positions_Å": "Ga5 2.01 5.77 24.88; Ge14 2.03 3.52 23.90; Ge17 0.09 6.88 23.90; Ge18 3.97 6.87 23.90; H125 2.02 5.76 26.44"}, {"state": "Ga in the second atomic layer", "formula": "GaGe₁₀₇H₁₈", "forms_relaxed_by_dft": 1, "bonded_neighbours_Å": {"Ga14": "Ge2 2.41, Ge5 2.43, Ge1 2.43, Ge23 2.45"}, "loewdin_charges_e": {"Ga14": -0.11, "mean of all atoms": 0.03}, "gap_eV": {"r²SCAN+rVV10": 0.0, "HSE06-D3(BJ)": 0.0}, "dipole_e_Å": -0.22, "positions_Å": "Ge1 0.01 2.31 24.71; Ge2 4.02 2.30 24.71; Ge5 2.01 5.77 24.71; Ga14 2.03 3.45 23.99; Ge23 2.01 3.46 21.54"}, {"state": "Ga in the third atomic layer", "formula": "GaGe₁₀₇H₁₈", "forms_relaxed_by_dft": 1, "bonded_neighbours_Å": {"Ga23": "Ge31 2.42, Ge14 2.42, Ge32 2.44, Ge28 2.44"}, "loewdin_charges_e": {"Ga23": -0.13, "mean of all atoms": 0.03}, "gap_eV": {"r²SCAN+rVV10": 0.0, "HSE06-D3(BJ)": 0.0}, "dipole_e_Å": -0.13, "positions_Å": "Ge14 2.02 3.45 23.91; Ga23 2.01 3.46 21.49; Ge28 2.03 1.18 20.61; Ge31 0.06 4.59 20.61; Ge32 3.99 4.58 20.61"}, {"state": "Ga in the fourth atomic layer", "formula": "GaGe₁₀₇H₁₈", "forms_relaxed_by_dft": 1, "bonded_neighbours_Å": {"Ga31": "Ge23 2.41, Ge40 2.42, Ge26 2.44, Ge22 2.44"}, "loewdin_charges_e": {"Ga31": -0.13, "mean of all atoms": 0.03}, "gap_eV": {"r²SCAN+rVV10": 0.0, "HSE06-D3(BJ)": 0.0}, "dipole_e_Å": -0.09, "positions_Å": "Ge22 -1.97 3.48 21.43; Ge23 1.98 3.47 21.43; Ge26 0.00 6.90 21.43; Ga31 0.02 4.61 20.60; Ge40 0.00 4.62 18.19"}, {"state": "Ga in the eighth atomic layer", "formula": "GaGe₁₀₇H₁₈", "forms_relaxed_by_dft": 1, "bonded_neighbours_Å": {"Ga68": "Ge56 2.41, Ge77 2.41, Ge55 2.43, Ge59 2.44"}, "loewdin_charges_e": {"Ga68": -0.13, "mean of all atoms": 0.03}, "gap_eV": {"r²SCAN+rVV10": 0.0, "HSE06-D3(BJ)": 0.0}, "dipole_e_Å": 0.04, "positions_Å": "Ge55 0.02 2.32 14.89; Ge56 3.98 2.32 14.89; Ge59 2.00 5.75 14.89; Ga68 2.02 3.45 14.06; Ge77 2.00 3.46 11.65"}, {"state": "Ga in the top atomic layer, without that site's H", "formula": "GaGe₁₀₇H₁₇", "forms_relaxed_by_dft": 1, "bonded_neighbours_Å": {"Ga5": "Ge14 2.38, Ge18 2.39, Ge17 2.39"}, "loewdin_charges_e": {"Ga5": 0.14, "mean of all atoms": 0.03}, "gap_eV": {"r²SCAN+rVV10": 0.97, "HSE06-D3(BJ)": 1.32}, "band_edges_from_the_vacuum_eV": {"r²SCAN+rVV10": {"highest_filled": -4.48, "lowest_empty": -3.51}, "HSE06-D3(BJ)": {"highest_filled": -4.62, "lowest_empty": -3.3}}, "dipole_e_Å": 0.05, "positions_Å": "Ga5 2.02 5.76 24.25; Ge14 2.02 3.40 23.89; Ge17 -0.02 6.94 23.89; Ge18 4.06 6.94 23.88"}, {"state": "H₂ in the gas", "formula": "H₂", "bonded_neighbours_Å": {"H1": "H2 0.74"}, "loewdin_charges_e": {"H1": 0.04, "mean of all atoms": 0.04}, "homo_lumo_gap_eV": {"r²SCAN+rVV10": 10.91, "HSE06-D3(BJ)": 11.48}}]}, "run_times": ["r²SCAN+rVV10 relaxation in our DFT code, with the learned potential PET-MAD choosing the steps, 5 runs (126 atoms): 255 to 966 s each on 32 vCPUs (AMD EPYC, Intel Xeon).", "r²SCAN+rVV10 single point in our DFT code, with a search for lower electronic states, 5 runs (126 atoms): 249 to 1,831 s each on 32 vCPUs (AMD EPYC, Intel Xeon).", "r²SCAN+rVV10 relaxation in our DFT code, with the learned potential PET-MAD choosing the steps (125 atoms): 222 s on 16 vCPUs (Intel Xeon 6975P-C).", "r²SCAN+rVV10 single point in our DFT code, with a search for lower electronic states (125 atoms): 688 s on 16 vCPUs (Intel Xeon).", "r²SCAN+rVV10 relaxation of a molecule in our DFT code, with the learned potential PET-MAD choosing the steps (2 atoms): 15 s on 8 vCPUs (AMD EPYC).", "r²SCAN+rVV10 single point of a molecule in our DFT code, with a search for lower electronic states (2 atoms): 18 s on 8 vCPUs (AMD EPYC).", "rev-vdW-DF2 single point in our DFT code, with a search for lower electronic states, 5 runs (126 atoms): 194 to 393 s each on 32 vCPUs (AMD EPYC, AMD EPYC 9755, Intel Xeon).", "RPBE single point in our DFT code, with a search for lower electronic states, 5 runs (126 atoms): 170 to 263 s each on 32 vCPUs (AMD EPYC, AMD EPYC 9755, Intel Xeon).", "HSE06-D3(BJ) single point in our DFT code, with a search for lower electronic states, 5 runs (126 atoms): 574 to 1,119 s each on 60 vCPUs (AMD EPYC).", "rev-vdW-DF2 single point in our DFT code, with a search for lower electronic states (125 atoms): 236 s on 16 vCPUs (AMD EPYC).", "RPBE single point in our DFT code, with a search for lower electronic states (125 atoms): 336 s on 16 vCPUs (AMD EPYC).", "HSE06-D3(BJ) single point in our DFT code, with a search for lower electronic states (125 atoms): 2,086 s on 32 vCPUs (AMD EPYC 9755).", "rev-vdW-DF2 single point of a molecule in our DFT code, with a search for lower electronic states (2 atoms): 9 s on 8 vCPUs (AMD EPYC).", "RPBE single point of a molecule in our DFT code, with a search for lower electronic states (2 atoms): 6 s on 8 vCPUs (AMD EPYC).", "HSE06-D3(BJ) single point of a molecule in our DFT code, with a search for lower electronic states (2 atoms): 9 s on 8 vCPUs (AMD EPYC).", "ωB97M-V single point of a molecule in our DFT code, with a search for lower electronic states (2 atoms): 22 s on 8 vCPUs (AMD EPYC)."]}